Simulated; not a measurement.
{"series": "Responses to fields and strains: Fluorite oxides with 1 Ba on cation sites and 1 anion vacancy, in a cell of 32 formula units, as a (111) film at -1% strain", "what_changes": "the host", "about": "These values are gathered from the members' own records, and the series may have further members that aren't given here. A pair of members is compared in the methods that have both. The methods disagree on it if two put it in opposite orders, each by more than any stated margin, and it's otherwise too close to tell if one is within that margin. Signs are counted likewise. A percentage is null where the mean size is within the margin. Agreement between methods doesn't show that they're right.", "quantities": [{"quantity": "the polar phase's static permittivity normal to the film", "methods_and_checks": ["DFT, for one domain at 0 K, from structures that the learned potential PET-MAD proposed. Each functional has its own relaxations. Against measurements, the static permittivity of stress-free cells in r²SCAN+rVV10 had errors of −31 to +145% (8 values) in HfO2 and its alloys and −11 to +27% (6 values) in ZrO2 and its alloys."], "members": [{"member": "Hf0.5Zr0.5O2", "r²SCAN+rVV10": 23.3, "r²SCAN": 24.2, "PBEsol": 24.8, "LDA": 23.2}, {"member": "HfO2", "r²SCAN+rVV10": 21.5, "r²SCAN": 22.3, "PBEsol": 22.9, "LDA": 21.6}, {"member": "ZrO2", "r²SCAN+rVV10": 25.4, "r²SCAN": 26.4, "PBEsol": 26.8, "LDA": 25.0}], "agreement": {"margin": 0.2, "all methods": {"on_each_member's_sign": {"agree": 3, "disagree": 0}, "on_each_pair's_order": {"agree": 3, "disagree": 0}}, "r²SCAN against r²SCAN+rVV10": {"on_each_member's_sign": {"agree": 3, "disagree": 0}, "on_each_pair's_order": {"agree": 3, "disagree": 0}, "mean_difference": 0.9, "mean_absolute_difference_as_percent_of_the_mean_size": 3.8, "mean_absolute_difference_in_changes_between_members_as_percent_of_their_mean_size": 5.1}, "PBEsol against r²SCAN+rVV10": {"on_each_member's_sign": {"agree": 3, "disagree": 0}, "on_each_pair's_order": {"agree": 3, "disagree": 0}, "mean_difference": 1.43, "mean_absolute_difference_as_percent_of_the_mean_size": 6.1, "mean_absolute_difference_in_changes_between_members_as_percent_of_their_mean_size": 2.6}, "LDA against r²SCAN+rVV10": {"on_each_member's_sign": {"agree": 3, "disagree": 0}, "on_each_pair's_order": {"agree": 3, "disagree": 0}, "mean_difference": -0.133, "mean_absolute_difference_as_percent_of_the_mean_size": 0.9, "mean_absolute_difference_in_changes_between_members_as_percent_of_their_mean_size": 12.8}}}, {"quantity": "the polar phase's e33, in C/m²", "methods_and_checks": ["DFT, for one domain at 0 K, from structures that the learned potential PET-MAD proposed. Each functional has its own relaxations. Signs are for an axis along the polarisation, as counted from the fluorite structure. This quantity wasn't checked against measurements in HfO2 or ZrO2."], "members": [{"member": "Hf0.5Zr0.5O2", "r²SCAN+rVV10": -1.78, "r²SCAN": -1.54, "PBEsol": -1.68, "LDA": -2.0}, {"member": "HfO2", "r²SCAN+rVV10": -1.63, "r²SCAN": -1.43, "PBEsol": -1.56, "LDA": -1.8}, {"member": "ZrO2", "r²SCAN+rVV10": -1.94, "r²SCAN": -1.66, "PBEsol": -1.83, "LDA": -2.23}], "agreement": {"margin": 0.015, "all methods": {"on_each_member's_sign": {"agree": 3, "disagree": 0}, "on_each_pair's_order": {"agree": 3, "disagree": 0}}, "r²SCAN against r²SCAN+rVV10": {"on_each_member's_sign": {"agree": 3, "disagree": 0}, "on_each_pair's_order": {"agree": 3, "disagree": 0}, "mean_difference": 0.24, "mean_absolute_difference_as_percent_of_the_mean_size": 13.5, "mean_absolute_difference_in_changes_between_members_as_percent_of_their_mean_size": 25.8}, "PBEsol against r²SCAN+rVV10": {"on_each_member's_sign": {"agree": 3, "disagree": 0}, "on_each_pair's_order": {"agree": 3, "disagree": 0}, "mean_difference": 0.0933, "mean_absolute_difference_as_percent_of_the_mean_size": 5.2, "mean_absolute_difference_in_changes_between_members_as_percent_of_their_mean_size": 12.9}, "LDA against r²SCAN+rVV10": {"on_each_member's_sign": {"agree": 3, "disagree": 0}, "on_each_pair's_order": {"agree": 3, "disagree": 0}, "mean_difference": -0.227, "mean_absolute_difference_as_percent_of_the_mean_size": 12.7, "mean_absolute_difference_in_changes_between_members_as_percent_of_their_mean_size": 38.7}}}, {"quantity": "the polar phase's d33 with its plane clamped, in pm/V", "methods_and_checks": ["DFT, for one domain at 0 K, from structures that the learned potential PET-MAD proposed. Each functional has its own relaxations. Signs are for an axis along the polarisation, as counted from the fluorite structure. This quantity wasn't checked against measurements in HfO2 or ZrO2."], "members": [{"member": "Hf0.5Zr0.5O2", "r²SCAN+rVV10": -3.18, "r²SCAN": -3.47, "PBEsol": -3.17, "LDA": -2.89}, {"member": "HfO2", "r²SCAN+rVV10": -2.68, "r²SCAN": -3.01, "PBEsol": -2.75, "LDA": -2.4}, {"member": "ZrO2", "r²SCAN+rVV10": -3.54, "r²SCAN": -3.81, "PBEsol": -3.51, "LDA": -3.25}], "agreement": {"margin": 0.05, "all methods": {"on_each_member's_sign": {"agree": 3, "disagree": 0}, "on_each_pair's_order": {"agree": 3, "disagree": 0}}, "r²SCAN against r²SCAN+rVV10": {"on_each_member's_sign": {"agree": 3, "disagree": 0}, "on_each_pair's_order": {"agree": 3, "disagree": 0}, "mean_difference": -0.297, "mean_absolute_difference_as_percent_of_the_mean_size": 9.5, "mean_absolute_difference_in_changes_between_members_as_percent_of_their_mean_size": 7.0}, "PBEsol against r²SCAN+rVV10": {"on_each_member's_sign": {"agree": 3, "disagree": 0}, "on_each_pair's_order": {"agree": 3, "disagree": 0}, "mean_difference": -0.01, "mean_absolute_difference_as_percent_of_the_mean_size": 1.2, "mean_absolute_difference_in_changes_between_members_as_percent_of_their_mean_size": 11.6}, "LDA against r²SCAN+rVV10": {"on_each_member's_sign": {"agree": 3, "disagree": 0}, "on_each_pair's_order": {"agree": 3, "disagree": 0}, "mean_difference": 0.287, "mean_absolute_difference_as_percent_of_the_mean_size": 9.1, "mean_absolute_difference_in_changes_between_members_as_percent_of_their_mean_size": 1.2}}}, {"quantity": "the tetragonal phase's static permittivity normal to the film, with its fourfold axis at about 55° to the film's normal", "methods_and_checks": ["DFT, for one domain at 0 K, from structures that the learned potential PET-MAD proposed. Each functional has its own relaxations. Against measurements, the static permittivity of stress-free cells in r²SCAN+rVV10 had errors of −31 to +145% (8 values) in HfO2 and its alloys and −11 to +27% (6 values) in ZrO2 and its alloys."], "members": [{"member": "Hf0.5Zr0.5O2", "note": "In every method the tetragonal cell has distorted with the cell's own period, and only 44 to 55% of the Hf and Zr that could have eight bonds keep them. That can halve its permittivity.", "r²SCAN+rVV10": 30.2, "r²SCAN": 30.8, "PBEsol": 31.6, "LDA": 30.6}, {"member": "HfO2", "note": "In every method the tetragonal cell has distorted with the cell's own period, and only 55 to 59% of the Hf and Zr that could have eight bonds keep them. That can halve its permittivity.", "r²SCAN+rVV10": 32.8, "r²SCAN": 35.7, "PBEsol": 36.4, "LDA": 32.2}, {"member": "ZrO2", "note": "In r²SCAN the tetragonal cell has distorted with the cell's own period, and only 70% of the Hf and Zr that could have eight bonds keep them. That can halve its permittivity. The other methods are in a less distorted form. The tetragonal phase's ions don't respond linearly to fields of ±1 MV/cm in r²SCAN+rVV10, so its linear values may hold only for much smaller ones.", "r²SCAN+rVV10": 66.5, "r²SCAN": 39.3, "PBEsol": 76.1, "LDA": 63.4}], "agreement": {"margin": 0.4, "all methods": {"on_each_member's_sign": {"agree": 3, "disagree": 0}, "on_each_pair's_order": {"agree": 3, "disagree": 0}}, "r²SCAN against r²SCAN+rVV10": {"on_each_member's_sign": {"agree": 3, "disagree": 0}, "on_each_pair's_order": {"agree": 3, "disagree": 0}, "mean_difference": -7.9, "mean_absolute_difference_as_percent_of_the_mean_size": 23.7, "mean_absolute_difference_in_changes_between_members_as_percent_of_their_mean_size": 82.9}, "PBEsol against r²SCAN+rVV10": {"on_each_member's_sign": {"agree": 3, "disagree": 0}, "on_each_pair's_order": {"agree": 3, "disagree": 0}, "mean_difference": 4.87, "mean_absolute_difference_as_percent_of_the_mean_size": 11.3, "mean_absolute_difference_in_changes_between_members_as_percent_of_their_mean_size": 22.6}, "LDA against r²SCAN+rVV10": {"on_each_member's_sign": {"agree": 3, "disagree": 0}, "on_each_pair's_order": {"agree": 3, "disagree": 0}, "mean_difference": -1.1, "mean_absolute_difference_as_percent_of_the_mean_size": 3.2, "mean_absolute_difference_in_changes_between_members_as_percent_of_their_mean_size": 9.6}}}, {"quantity": "the monoclinic phase's static permittivity normal to the film, with its long axis (when stress-free) at about 55° to the film's normal, its twofold axis at about 55° to the film's normal and the normal within its acute angle", "methods_and_checks": ["DFT, for one domain at 0 K, from structures that the learned potential PET-MAD proposed. Each functional has its own relaxations. Against measurements, the static permittivity of stress-free cells in r²SCAN+rVV10 had errors of −31 to +145% (8 values) in HfO2 and its alloys and −11 to +27% (6 values) in ZrO2 and its alloys."], "members": [{"member": "Hf0.5Zr0.5O2", "note": "In every method the monoclinic cell lies 28 to 43% of the way from the pure phase to the polar phase or the tetragonal phase, so its permittivity can be far from an undistorted one's.", "r²SCAN+rVV10": 28.1, "r²SCAN": 22.8, "PBEsol": 27.2}, {"member": "HfO2", "r²SCAN+rVV10": 19.5, "r²SCAN": 20.0, "PBEsol": 20.4, "LDA": 19.5}], "agreement": {"margin": 0.2, "all methods": {"on_each_member's_sign": {"agree": 2, "disagree": 0}, "on_each_pair's_order": {"agree": 1, "disagree": 0}}, "r²SCAN against r²SCAN+rVV10": {"on_each_member's_sign": {"agree": 2, "disagree": 0}, "on_each_pair's_order": {"agree": 1, "disagree": 0}, "mean_difference": -2.4, "mean_absolute_difference_as_percent_of_the_mean_size": 12.2, "mean_absolute_difference_in_changes_between_members_as_percent_of_their_mean_size": 67.4}, "PBEsol against r²SCAN+rVV10": {"on_each_member's_sign": {"agree": 2, "disagree": 0}, "on_each_pair's_order": {"agree": 1, "disagree": 0}, "mean_difference": 0.0, "mean_absolute_difference_as_percent_of_the_mean_size": 3.8, "mean_absolute_difference_in_changes_between_members_as_percent_of_their_mean_size": 20.9}}}]}